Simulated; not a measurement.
{"formula": "Pt9ZnIn2", "space_group": "P4/mmm", "property": "orbital make-up of the electronic states", "method": {"name": "r²SCAN, with Löwdin's projections of the states", "program": "our DFT code", "known_error": "In our tests on 61 crystals, our DFT code and VASP agreed within 0.05 eV on a centre and 1 point on a share nine times in ten, but another choice of orbitals often changes a share by 10 to 60% of itself, and typically moves a centre by 0.1 eV, or by 0.3 for an early metal's d and 0.7 for a metal's p."}, "notes": ["Our DFT code projects the states on free atoms' orbitals, made orthogonal by Löwdin's method, and our own script averages over energy, so counts and shares are approximate.", "A shell's centre is the mean energy of the middle 80% of its filled states, over all its element's atoms, and its marks are the means around their 10% and 90% points. Its count includes its share of the bonds, so a formally empty shell has one too.", "In our tests against measurement (in arXiv:1505.05245 and arXiv:2007.11150), r²SCAN put the d states of Zn and Cd 1.6 to 3.2 eV too high.", "Energies are from the Fermi level, and states are counted down to −12 eV, or −17 for Zn 3d, In 5s and In 5p. A shell may have gaps between its marks, so its centre is a mean and needn't be a level. Weight in a distant band can pull a mark far out, and the centre too.", "Densities of states are of both spins, and are converged to about 5%, except beside narrow peaks and in dips. Those at the Fermi level are averaged over about 0.1 eV, so beside a steep edge they take in its tail.", "The rest of the states lies in shells that aren't named, such as most elements' outer s, or in no orbital, as between the atoms. Most metals' empty p shells aren't projected on, so their neighbours' counts and shares take in part of that weight.", "These states are calculated without spin–orbit coupling, which would split In 5p and Pt 5d."], "structure": {"cell": {"a": 3.979, "c": 11.909}, "sites": [["Pt", "1a", 0, 0, 0], ["Pt", "2e", 0, 0.5, 0.5], ["Pt", "2g", 0, 0, 0.3295], ["Pt", "4i", 0, 0.5, 0.1581], ["Zn", "1c", 0.5, 0.5, 0], ["In", "2h", 0.5, 0.5, 0.3288]], "relaxed_in": "r²SCAN", "starting_structure": "a calculated one from the Alexandria database"}, "values": {"filled_shells": {"Pt 5d": {"electrons_per_atom": 9.0, "centre_eV": -3.18, "lower_mark_eV": -5.6, "upper_mark_eV": -1.0}, "Zn 3d": {"electrons_per_atom": 10.0, "centre_eV": -7.03, "lower_mark_eV": -7.3, "upper_mark_eV": -5.7}, "In 5s": {"electrons_per_atom": 1.1, "centre_eV": -6.47, "lower_mark_eV": -9.2, "upper_mark_eV": -0.5}, "In 5p": {"electrons_per_atom": 2.1, "centre_eV": -4.73, "lower_mark_eV": -7.7, "upper_mark_eV": -1.6}}, "states_at_the_fermi_level_per_eV_per_atom": 0.76, "mean_states_per_eV_per_atom_in_ranges_from_the_fermi_level": {"−1.5 to 0 eV": 0.97, "−0.3 to 0 eV": 0.78, "0 to 0.3 eV": 0.67, "0 to 1.5 eV": 0.27}, "shares_at_the_fermi_level_percent": {"Pt 5d": 83, "In 5s": 4, "In 5p": 2, "the rest": 11}, "states_at_the_fermi_level_per_eV_per_atom_of_its_element": {"Pt 5d": 0.84, "Zn 3d": 0.014, "In 5s": 0.17, "In 5p": 0.11}}, "ground_state": {"method": "r²SCAN", "program": "our DFT code", "energy_above_hull_meV_per_atom": 5, "magnetic_order": "none"}, "notes_on_the_results": {"notes": ["Within 1.5 eV of the Fermi level the density of states, per eV and atom and averaged over about 0.1 eV, is highest (1.58) at −1.45 eV. Within 1.5 eV of the Fermi level it is lowest (0.055) at +0.95 eV."]}, "run_times": {"this_property": ["Our DFT code, r²SCAN single point with density of states (12 atoms, 243 k-points, 1,734-point k-mesh for the density of states): 33 s on 16 vCPUs (Intel Xeon)."]}}